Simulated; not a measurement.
{"formula": "Nb0.75Cr0.25B2", "space_group": "P6/mmm", "property": "random alloy", "of": {"alloy": "Nb1-xCrxB2", "x": 0.25}, "method": {"name": "r²SCAN on a special quasirandom cell of 60 atoms, at 0 K and without the entropy of mixing", "program": "The DFT code, and icet 4.0 for the arrangement", "known_error": "We have no test on such alloys, and in our tests on eight alloys of two metals, the mixing energy missed the measured or fitted one by 17 meV per atom on average, and by 48 in Cu–Au."}, "notes": ["In our tests on metals, r²SCAN made strong magnets' moments 14% too large on average, and gave moments to many that have no magnetic order, which can also shift a mixing energy.", "The distances are means over each shared site's 12 nearest atoms.", "The formation energy is relative to antiferromagnetic bcc Cr, bcc Nb and α-rhombohedral B.", "Our list of phases has no other structure of this formula, so none was compared.", "r²SCAN puts the magnetic metals Cr, Fe and Co too low in energy beside many of their compounds, so one that has been made can seem unstable, most of all where that element is among its competing phases. In our tests, the formation energies of CoSb, Co₂P, Zr₂Co, HfCo₂, FeGe, FeSi and Cr₃Si lay about 0.1 to 0.2 eV per atom above measured ones, but those of Pt's alloys with Cr or Fe (CrPt₃, FePt, FePt₃ and Fe₃Pt) lay about as far below."], "structure": {"cell": {"a": 3.073, "c": 3.304}, "sites": [[{"Nb": 0.75, "Cr": 0.25}, "1a", 0, 0, 0], ["B", "2d", "1/3", "2/3", 0.5]], "relaxed_in": "r²SCAN", "starting_structure": "one between the relaxed NbB2 and CrB2, both begun in the structure of NbB2, which is a calculated one from the Materials Project"}, "values": {"mixing_energy_meV_per_atom": 5.7, "interaction_parameter_eV_per_shared_site": 0.091, "formation_energy_eV_per_atom": -0.647, "net_spin_moment_μB_per_atom": null, "mean_sizes_of_spin_moments_in_atomic_spheres_μB": {"Cr": 2.55}, "density_g_per_cm3": 6.41, "volume_Å3_per_atom": 9.01, "volume_above_vegards_law_percent": 1.6, "mean_nearest_neighbour_distances_Å": {"Nb–B": 2.43, "Cr–B": 2.4}}, "ground_state": {"method": "r²SCAN", "program": "dft", "energy_above_hull_meV_per_atom": 27}, "notes_on_the_results": {"notes": ["Among measured and predicted phases the hull is of Nb5B12 (R-3m), CrB (I4_1/amd) and Nb2B3 (Cmcm), and lies 21 meV per atom below the end members in this structure, from which the mixing energy is taken.", "The mixing energy takes the end members on the cell's own k-points, and would be 5.6 meV per atom with them on their usual meshes. In our tests on small cells of metals, the k-points left errors of up to 4 meV per atom in the mixing energy.", "The cell's spins were started in the antiferromagnetic order that was found for CrB2. No other start was tried, so a lower state may exist, and a real alloy's spins may be disordered. The mixing energy is taken from each end member's own lowest state, which for NbB2 has no moments.", "The cell's net moment of 0.04 μB per atom doesn't count as a value, since it depends on how this one arrangement shares the atoms between the two directions of spin.", "The structure is the supercell's average, in NbB2's symmetry, and the atoms lie up to 0.07 Å from its sites. A learned potential took the relaxation's first steps, and DFT finished it."]}, "run_times": {"this_property": ["r²SCAN single point, 25 runs: from 2 s (3 atoms, 11×11×11 k-mesh, light settings) to 23 s (3 atoms, 3,600 k-points) on 4 vCPUs (AMD EPYC), summing to 3.0 min.", "r²SCAN single point, 2 runs (spin-polarised): 24 s (6 atoms, 1,800 k-points) and 5.4 min (60 atoms, 180 k-points) on 16 vCPUs (AMD EPYC).", "r²SCAN relaxation, 5 runs: from 4 s (3 atoms, 1,584 k-points, 6 steps) to 9 s (6 atoms, 882 k-points, spin-polarised, 7 steps) on 4 vCPUs (AMD EPYC), summing to 38 s.", "r²SCAN relaxation, 4 runs (spin-polarised): from 7 s (6 atoms, 792 k-points, 7 steps) to 4.2 min (60 atoms, 80 k-points, 5 steps) on 16 vCPUs (AMD EPYC), summing to 4.7 min.", "r²SCAN single point with band energies (3 atoms, 2,028 k-points, bands at 540 k-points): 6 s on 4 vCPUs (AMD EPYC).", "r²SCAN single point with band energies (6 atoms, 1,848 k-points, bands at 670 k-points, spin-polarised): 9 s on 16 vCPUs (AMD EPYC).", "The learned potential PET-OMat, first guess at the structure, which DFT may not use (3 atoms): 10 s on 4 vCPUs (AMD EPYC).", "The learned potential PET-OMat, relaxations of the shaken end members, with the choice of their supercell (60 atoms): 19 s on 4 vCPUs (AMD EPYC).", "icet and the learned potential PET-OMat, search for a special quasirandom structure, and its relaxation to start DFT from (60 atoms): 24 s on 4 vCPUs (AMD EPYC).", "Together these used 3.1 vCPU-hours.", "Its runs, timed or not, include those on its pure end members."]}}